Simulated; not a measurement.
{"formula": "PuNiAs", "space_group": "P6_3/mmc", "property": "magnetic ground state among collinear orders", "method": {"name": "r²SCAN", "program": "dft", "known_error": "On compounds of Ce, Yb and the actinides in our tests, it told rightly whether a magnet has a net moment or is an antiferromagnet in 29 of 41, and gave moments to 30 of 43 that have no magnetic order."}, "notes": ["The moments are spins alone, and a site's is that within a sphere whose radius is about 0.4 of its atom's shortest bond.", "The values with spin–orbit coupling rest on a further run, with no atom moved and the spins started along c. All the others leave it out. A small change in an actinide's spin doesn't show that the coupling matters little.", "The polarisation is averaged over about 0.1 eV.", "Moments that are too large can reverse the polarisation's sign, as they do in iron.", "A partly filled 5f shell has several states in r²SCAN, and a calculation can end in one that is up to 0.1 eV per atom above the lowest, with another gap and another ranking of the magnetic orders. In our tests, r²SCAN's volumes for metals with moments on plutonium ran from 6% too small to 10% too large.", "The moments on plutonium are the spins alone, without the orbital moment, which opposes the spin and is usually as large or larger. The real moments on plutonium, and their order, may be quite different, and in many such metals they vanish. With five 5f electrons plutonium's real moment is about 1 μB at most, and with six it is zero, so a larger spin here doesn't mean a larger real moment.", "In our tests r²SCAN made most magnetic metals' net moments too large, a few by over half. A weak moment can be several times too large, and even a large one may not be real.", "DFT can miss strong correlation in the 5f bands of plutonium, so the real states at the Fermi level may be quite different."], "caution": "Some of these results are doubtful; see the notes after them.", "structure": {"cell": {"a": 4.081, "c": 7.823}, "sites": [["Pu", "2a", 0, 0, 0], ["Ni", "2c", "1/3", "2/3", 0.25], ["As", "2d", "1/3", "2/3", 0.75]], "relaxed_in": "r²SCAN", "starting_structure": "a calculated one from the Open Quantum Materials Database"}, "values": {"magnetic_order": "ferrimagnetic", "kind_of_order_is_decided_in_this_method": true, "net_moment_μB_per_formula_unit": 5.03, "magnetisation_T": 1.04, "site_moments_μB": {"Pu": 4.9, "Ni": -0.27, "As": -0.08}, "spin_polarisation_at_fermi_level_percent": 82, "with_spin_orbit": {"sizes_of_spin_moments_μB": {"Pu": 4.69, "Ni": 0.26}, "net_spin_moment_μB_per_formula_unit": 4.89}, "without_it_on_the_same_k_points": {"sizes_of_spin_moments_μB": {"Pu": 4.9, "Ni": 0.27}, "net_spin_moment_μB_per_formula_unit": 5.04}, "list_of_orders": [{"order": "parallel spins on Pu with Ni opposed", "energy_meV_per_magnetic_atom": 0}, {"order": "spins opposed in none of the Pu–Pu pairs at 3.91 Å, 2/3 at 4.08 Å and 1/3 at 7.07 Å", "energy_meV_per_magnetic_atom": 12.5}, {"order": "spins opposed in none of the Pu–Pu pairs at 3.91 Å, 2/3 at 4.08 Å and 2/3 at 7.07 Å", "energy_meV_per_magnetic_atom": 14.3}, {"order": "spins opposed in half of the Pu–Pu pairs at 3.91 Å, 2/3 at 4.08 Å and 2/3 at 7.07 Å", "energy_meV_per_magnetic_atom": 18.8}, {"order": "spins opposed in all of the Pu–Pu pairs at 3.91 Å, 2/3 at 4.08 Å and 2/3 at 7.07 Å", "energy_meV_per_magnetic_atom": 23}]}, "ground_state": {"method": "r²SCAN", "program": "dft", "energy_above_hull_meV_per_atom": 0}, "notes_on_the_results": {"notes": ["By their coarse meshes of k-points, the list's energies can be several meV off.", "Learned potentials relaxed some other structures of this formula and put them higher, and DFT didn't calculate them, so one may still be lower.", "This is the lowest state found from eight collinear starts. The list's distances and energies, per Pu, are from rougher runs with fewer k-points, on the structure relaxed from parallel spins. With the two compared states relaxed and with the full k-points, the best other state of short period whose large spins aren't parallel (spins opposed in none of the pairs at 3.91 Å, 2/3 at 4.08 Å and 2/3 at 7.07 Å) lies 15.0 meV per Pu higher. An order that turns over less often, as with two layers up and two down, or unevenly, as with one spin in four, lies closer to parallel spins, at +13.1 meV per Pu with the full k-points, but isn't counted as the best other state. The list leaves out further states, from +21 up.", "Spin–orbit coupling takes the ground state's density of states at the Fermi level from 0.36 to 1.75 per eV per atom. So large a change may come from a sharp peak, and is then unreliable."]}}